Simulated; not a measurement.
{"formula": "NaCuNiF6", "space_group": "P-31c", "property": "Bader charges", "method": {"name": "r²SCAN+U (U = 3 eV on Cu and 2.4 eV on Ni), with Bader's analysis of the density", "program": "our DFT code", "known_error": "In our tests on over 100 crystals, our DFT code's and VASP's mean charges of an element differed by 0.01 e in the median, and by about 0.3 e at most, in perchlorates, where our DFT code's match a calculation with all the electrons."}, "notes": ["A Bader charge is not an oxidation state: in a salt it's usually smaller, and in an alloy it also counts how the atoms share the space.", "Our own script averages the atoms' charges, and gives any maximum of the density on a bond between two like atoms of a non-metal or metalloid to those atoms.", "The remaining notes are on the crystal's structure and ground state.", "In our tests on five chlorides and bromides, the gap in r²SCAN with a U was up to 1.5 eV too narrow. We have tested no fluoride, whose gap may be several eV too narrow.", "r²SCAN+U can choose the wrong magnetic order, or give one to a crystal that really has none.", "Where Cu is beyond divalent, the gap and the moments can be false: r²SCAN with a U gave both to LaCuO₃, whose films are paramagnetic metals (Wang et al., arXiv:2504.07369, 2025)."], "caution": "The crystal's structure or ground state is in some doubt; see the notes after the results.", "structure": {"cell": {"a": 5.111, "c": 9.74}, "sites": [["Na", "2b", 0, 0, 0], ["Cu", "2c", "1/3", "2/3", 0.25], ["Ni", "2d", "2/3", "1/3", 0.25], ["F", "12i", 0.0161, 0.3677, 0.1421]], "relaxed_in": "r²SCAN+U (U = 3 eV on Cu and 2.4 eV on Ni)", "starting_structure": "a calculated one from the Alexandria database"}, "values": {"mean_charges_e": {"Na": 0.92, "Cu": 1.75, "Ni": 1.5, "F": -0.7}, "mean_basin_volumes_Å3": {"Na": 8.3, "Cu": 7.0, "Ni": 8.8, "F": 14.3}}, "ground_state": {"method": "r²SCAN+U", "program": "our DFT code", "energy_above_hull_meV_per_atom": 0, "magnetic_order": "antiferromagnetic", "kind_of_order_is_decided_in_this_method": false}, "notes_on_the_results": {"notes": ["The remaining notes are on the crystal's structure and ground state.", "The magnetic order is undecided, since the lowest states are too close to rank with confidence."]}, "run_times": {"this_property": ["Our DFT code, r²SCAN+U single point with Bader charges (18 atoms, 256 k-points, spin-polarised): 30 s on 16 vCPUs (Intel Xeon)."]}}